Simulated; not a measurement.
{"formula": "SrRh6SiAs3", "space_group": "P-6m2", "property": "surface energy and work function", "of": {"face": "(1 0 -1 0)", "terminations": ["2 As, with Rh at 0.79 Å beneath it as cut", "Rh, with 2 Rh at 0.36 Å beneath it as cut"]}, "method": {"name": "r²SCAN on a slab", "program": "dft", "known_error": "In our r²SCAN tests, work functions were 0.2 eV too low on average and up to 0.7 (37 faces of 16 crystals), and five elements' mean surface energies within 21% of measurement; compounds' are untested."}, "notes": ["The surface stress is rough: in our test on one face of a metal, it went from 0.8 to 1.9 N/m with the mesh and the thickness.", "The cut breaks 21.9 Rh–As (2.48 to 2.56 Å), 7.3 Rh–Rh (2.90 Å) and 7.3 Sr–Rh (3.18 Å) bonds per nm², for the two new faces together.", "The slab's two sides differ, so its energy and stress are their means, and any pair of numbers is in the order of the terminations.", "The slab is bare and stoichiometric. A learned potential (PET-OMat) chose its cut and starting positions, from which r²SCAN relaxed it, with its middle held. A reconstruction may have been missed, and no other thickness was tried."], "structure": {"cell": {"a": 7.194, "c": 3.801}, "sites": [["Sr", "1a", 0, 0, 0], ["Rh", "3j", 0.5324, 0.4676, 0], ["Rh", "3k", 0.2051, 0.7949, 0.5], ["Si", "1c", "1/3", "2/3", 0], ["As", "3k", 0.8085, 0.1915, 0.5]], "relaxed_in": "r²SCAN", "starting_structure": "a calculated one from the Open Quantum Materials Database", "slab": {"atoms": 22, "thickness_A": 12.5, "surface_cell": {"a": 3.8, "b": 7.19, "gamma": 90.0}}}, "values": {"mean_surface_energy_J_per_m2": 1.36, "work_function_eV": [4.35, 4.7], "mean_tensile_surface_stress_averaged_over_directions_N_per_m": 0.2, "outer_atoms_move_out_from_slab_middle_A": [{"As": 0.02}, {"Rh": -0.2}]}, "ground_state": {"method": "r²SCAN", "program": "dft", "energy_above_hull_meV_per_atom": 0, "magnetic_order": "none"}, "notes_on_the_results": {"notes": ["Another cut of this face gives 1.33 J/m², as the mean of its two sides."]}, "run_times": {"this_property": ["The learned potential PET-OMat, first guess at the structure, which DFT may not use (11 atoms): 13 s on 4 vCPUs (AMD EPYC).", "The learned potential PET-OMat, screening and relaxations of candidate slabs, 4 runs (at most 112 atoms): from 22 s (1 face) to 2.5 min (10 faces) on 16 vCPUs (Intel Xeon), summing to 5.7 min.", "r²SCAN relaxation in a fixed cell, 4 runs (cell with vacuum): from 21 s (33 atoms, 36 k-points, 4 steps) to 53 s (44 atoms, 30 k-points, 7 steps) on 16 vCPUs, summing to 2.6 min.", "r²SCAN single point, 6 runs: from 24 s (11 atoms, 1,425 k-points) to 92 s (22 atoms, 704 k-points) on 16 vCPUs (AMD EPYC), summing to 4.4 min.", "r²SCAN single point, 2 runs (11 atoms): 52 s (1,152 k-points) and 3.0 min (1,320 k-points) on 4 vCPUs (Intel Xeon).", "Together these used 3.7 vCPU-hours.", "These runs were for 4 cuts of its faces together."]}}